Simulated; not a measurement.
{"series": "addition to dangling bonds, as the site changes (reaction: SiH₂(g) → SiH₂*; crystal: Si; face: (001)-2×1 with rebonded SB steps; cover of the other sites: none)", "what_changes": "the site", "about": "These values are gathered from the members' own records, and the series may have further members that aren't given here. A pair of members is compared in the methods that have both. The methods disagree on it if two put it in opposite orders, each by more than any stated margin, and it's otherwise too close to tell if one is within that margin. Signs are counted likewise. A percentage is null where the mean size is within the margin. Agreement between methods doesn't show that they're right.", "quantities": [{"quantity": "the largest rise on the whole way from the reactants to the products, any desorption included, in eV", "methods_and_checks": ["Plane-wave PAW DFT on slabs in the DFT code, with no zero-point terms. A learned potential proposed the structures, r²SCAN+rVV10 converged them, and any other method is a single point on those. This sort of step missed our check against measurements. Against the measured activation energy of acetylene's sticking on Si(001), with zero-point terms added and the lowest of our mechanisms, r²SCAN+rVV10 was 0.50 eV too low (311% of its size). On the same structures the error was 0.48 eV (302%) in HSE06-D3(BJ), 0.41 eV (255%) in rev-vdW-DF2, 0.01 eV (6%) in RPBE. An apparent activation energy of sticking is only a rough measure of the saddle's energy from the gas. RPBE has no dispersion term, so can put a state that dispersion binds, as it does a large adsorbed molecule, far too high. The methods' agreement is therefore also counted without it."], "members": [{"member": "at the two atoms of the upper terrace's last dimer (bare Si and bare Si)", "note": "No saddle was found. Its own record lists a doubt.", "r²SCAN+rVV10": 0.0}, {"member": "at two neighbouring rebonded atoms at a step's foot (bare Si and bare Si)", "note": "No saddle was found. Its own record lists a doubt.", "r²SCAN+rVV10": 0.0}]}, {"quantity": "the reaction energy, in eV", "methods_and_checks": ["Plane-wave PAW DFT on slabs in the DFT code, with no zero-point terms. A learned potential proposed the structures, r²SCAN+rVV10 converged them, and any other method is a single point on those. This sort of step missed our check against measurements. Against the measured activation energy of acetylene's sticking on Si(001), with zero-point terms added and the lowest of our mechanisms, r²SCAN+rVV10 was 0.50 eV too low (311% of its size). On the same structures the error was 0.48 eV (302%) in HSE06-D3(BJ), 0.41 eV (255%) in rev-vdW-DF2, 0.01 eV (6%) in RPBE. An apparent activation energy of sticking is only a rough measure of the saddle's energy from the gas. RPBE has no dispersion term, so can put a state that dispersion binds, as it does a large adsorbed molecule, far too high. The methods' agreement is therefore also counted without it."], "members": [{"member": "at the two atoms of the upper terrace's last dimer (bare Si and bare Si)", "note": "Its own record lists a doubt.", "r²SCAN+rVV10": -3.71, "HSE06-D3(BJ)": -3.69, "rev-vdW-DF2": -3.29, "RPBE": -3.05}, {"member": "at two neighbouring rebonded atoms at a step's foot (bare Si and bare Si)", "note": "Its own record lists a doubt.", "r²SCAN+rVV10": -4.04, "HSE06-D3(BJ)": -4.0, "rev-vdW-DF2": -3.58, "RPBE": -3.26}], "agreement": {"margin": 0.03, "all methods but RPBE": {"on_each_member's_sign": {"agree": 2, "disagree": 0}, "on_each_pair's_order": {"agree": 1, "disagree": 0}}, "all methods": {"on_each_member's_sign": {"agree": 2, "disagree": 0}, "on_each_pair's_order": {"agree": 1, "disagree": 0}}, "HSE06-D3(BJ) against r²SCAN+rVV10": {"on_each_member's_sign": {"agree": 2, "disagree": 0}, "on_each_pair's_order": {"agree": 1, "disagree": 0}, "mean_difference": 0.03, "mean_absolute_difference_as_percent_of_the_mean_size": 0.8, "mean_absolute_difference_in_changes_between_members_as_percent_of_their_mean_size": 6.1}, "rev-vdW-DF2 against r²SCAN+rVV10": {"on_each_member's_sign": {"agree": 2, "disagree": 0}, "on_each_pair's_order": {"agree": 1, "disagree": 0}, "mean_difference": 0.44, "mean_absolute_difference_as_percent_of_the_mean_size": 11.4, "mean_absolute_difference_in_changes_between_members_as_percent_of_their_mean_size": 12.1}, "RPBE against r²SCAN+rVV10": {"on_each_member's_sign": {"agree": 2, "disagree": 0}, "on_each_pair's_order": {"agree": 1, "disagree": 0}, "mean_difference": 0.72, "mean_absolute_difference_as_percent_of_the_mean_size": 18.6, "mean_absolute_difference_in_changes_between_members_as_percent_of_their_mean_size": 36.4}}}]}